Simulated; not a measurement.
{"formula": "Sr6Ge2N", "space_group": "P2_1/c", "property": "electric field gradients and quadrupole couplings", "method": {"name": "r²SCAN", "program": "dft", "known_error": "In our tests on 74 crystals, none a known magnet or with a U, 83 quadrupole couplings lay typically 10% from the measured ones, but small ones can be far off, and in four salts with nearly degenerate d orbitals Fe's Mössbauer splittings were mostly 1.6 to 3 times too large."}, "notes": ["The gradients are for atoms at rest. Vzz is the tensor's principal value of largest size. A coupling is the size of eQVzz/h, for the isotope's tabulated quadrupole moment Q (Stone, IAEA, INDC(NDS)-0833, 2021). A site's number counts its element's sites in the structure's order.", "The gradients are those of the magnetic state, whose order, uneven filling of the orbitals or slight distortion can give a site a gradient or an asymmetry that the structure's symmetry forbids. Where it makes a site's atoms differ, the largest is given. An NQR line leaves out the hyperfine field of that order, which would split it.", "The remaining notes are on the crystal's structure and ground state.", "r²SCAN can give a metal moments that are too large, or that the real one lacks, and can choose the wrong order."], "caution": "Some of these results are doubtful; see the notes after them.", "values": {"sites": {"Sr1": {"Vzz_1e21_V_per_m2": 7.08, "asymmetry": 0.79, "isotope": "87Sr", "quadrupole_coupling_size_MHz": 52.2, "highest_NQR_line_MHz": 8.25}, "Sr2": {"Vzz_1e21_V_per_m2": 7.21, "asymmetry": 0.99, "isotope": "87Sr", "quadrupole_coupling_size_MHz": 53.1, "highest_NQR_line_MHz": 8.11}, "Sr3": {"Vzz_1e21_V_per_m2": -4.7, "asymmetry": 0.83, "isotope": "87Sr", "quadrupole_coupling_size_MHz": 34.7, "highest_NQR_line_MHz": 5.44}, "Ge": {"Vzz_1e21_V_per_m2": 3.5, "asymmetry": 0.86, "isotope": "73Ge", "quadrupole_coupling_size_MHz": 16.6, "highest_NQR_line_MHz": 2.59}, "N": {"Vzz_1e21_V_per_m2": -0.82, "asymmetry": 0.7, "Vzz_axis": "at 43° to its shortest bond (to Sr)", "isotope": "14N", "quadrupole_coupling_size_MHz": 0.403, "highest_NQR_line_MHz": 0.373}}}, "structure": {"cell": {"a": 7.263, "b": 7.718, "c": 12.632, "beta": 124.73}, "sites": [["Sr", "4e", 0.1448, 0.0271, 0.237], ["Sr", "4e", 0.2252, 0.7124, 0.0483], ["Sr", "4e", 0.3383, 0.1784, 0.049], ["Ge", "4e", 0.268, 0.0693, 0.7486], ["N", "2a", 0, 0, 0]], "relaxed_in": "r²SCAN", "starting_structure": "a calculated one from the Alexandria database"}, "ground_state": {"method": "r²SCAN", "program": "dft", "energy_above_hull_meV_per_atom": 0, "magnetic_order": "ferromagnetic", "kind_of_order_is_decided_in_this_method": false}, "notes_on_the_results": {"notes": ["By Löwdin's projections, N's p orbital along the axis of Vzz holds 1.43 electrons, and the two across it 1.41 each on average. These counts move charge from anions to cations, so they compare only between sites with like neighbours, and to about 0.03 electron. In our tests an imbalance of under 0.2 electron followed the gradient poorly.", "At Sr1, Sr2, Sr3 and Ge, a coarser mesh of k-points may change the gradient by up to a quarter, or by 0.04 × 10²¹ V/m² where it is small.", "Where the asymmetry is near 1, Vzz's sign and axis say little.", "The remaining notes are on the crystal's structure and ground state.", "The magnetic order is undecided, since a rougher run with opposed spins, which are slight within the atomic spheres, ended near or below parallel spins and wasn't followed up."]}, "run_times": {"this_property": ["r²SCAN single point with electric field gradients, 2 runs (18 atoms, spin-polarised): 70 s (160 k-points) and 2.2 min (336 k-points) on 16 vCPUs (AMD EPYC).", "r²SCAN single point (18 atoms, 160 k-points, spin-polarised): 1.9 min on 16 vCPUs (AMD EPYC).", "Together these used 85 vCPU-minutes."]}}